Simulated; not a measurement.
{"material": "VSi₂ on ZnSe(001)", "family": "semiconductors under one contact", "design": {"semiconductor": "ZnSe", "face": "(001)", "contact": "VSi2"}, "name": "VSi₂ on ZnSe(001)", "semiconductor": "ZnSe", "semiconductor_face": "(001)", "contact": "VSi2", "contact_structure": "CrSi₂ type", "contact_space_group": "P6_222", "spin": "none, so any magnetic order is left out", "terminating_element": null, "segregated_element": null, "method": "Periodic cells of alternating semiconductor and contact, each with two interfaces and its own orientation of the contact, which takes the strain. The learned potential PET-MAD chose each cell's endings and arrangement. Our DFT code then relaxed all but the semiconductor's middle in r²SCAN (PAW, 480 eV). A barrier joins r²SCAN's Fermi level to the bulk's HSE06 band edges through the electrostatic potential in that middle, with spin–orbit coupling in the valence edge. It and the interface energy are means of the cell's two interfaces. The interface energy is against the bulk semiconductor and the strained contact, whose strain energy is the learned potential's, at the chemical potentials given, which are in the middle of any range that is left free, and against the pure element for any added atoms. That with no reservoir has each cell at the potentials that favour it least, of those that the two crystals allow. A relaxation has settled once its forces are under 0.12 eV/Å and the next step promises under 0.03 eV, or once they are under 0.35 eV/Å and two steps have gained under 0.03 eV.", "check_against_measurements": {"summary": "The calculated electron barriers were compared with 84 published values, for cleanly laid metals and a few silicides on 16 semiconductors, and their difference between two semiconductors under one contact was 0.42 eV off (root mean square), or 0.38 eV without two partly finished cases. Diamond, SiC, GaN and ZnO were then set aside, as their barriers had been 0.6 to 1.2 eV off in separate checks of changing the contact, and on the other eleven it was 0.30 eV off, against 0.58 eV for predicting none, with barriers that were 0.16 eV too low on average, and nearly 0.4 eV on ZnS, ZnTe and CdTe. The difference between two contacts on one III–V crystal was worse than predicting none, and so was that between two nitrides or other such compounds on Si or Ge. On Ge, counting a later comparison, six of the seven contacts that were calculated under 0.35 eV measure 0.49 to 0.60. The ordered alloys, InAs, GaSb, AlSb, AlP, BP, BAs, BeTe, CdSe, the polar faces of CdS, compound contacts on any of these but Si and Ge, hole barriers, interface energies and the effect of changing the face are unchecked.", "properties": {"electron barrier": {"bar": "missed, with an error in a change of 0.42 eV, against a bar of 0.40 and 1.50 for predicting no change, once two partly finished cases are counted", "least_change_taken_as_resolved": "0.45 eV"}}, "failed": {"a barrier's change between two contacts on one III–V crystal": "an error in a change of 0.22 eV, against a bar of 0.40 and 0.17 for predicting no change", "a barrier's change between two nitrides or other such compounds on Si or Ge": "an error in a change of 0.36 eV, against a bar of 0.40 and 0.26 for predicting no change"}}, "notes": ["with one cell, the barrier is that of the arrangement found, and another search could give a different one", "every interface is clean and at 0 K; the search lets the outer 3 to 4 Å of each crystal mix, which for a reactive metal can take up most or all of the contact, as that may be only 11 Å thick", "the search is short and can miss the lowest arrangement, and the barriers have no image lowering or band bending", "the k-mesh is shifted to leave out the zone's centre, so states at a band's very edge aren't sampled; a negative barrier means that the Fermi level lies in the band, and its size is rough", "VASP supplied the band edges' small steps from the k-mesh to the true extrema, and the spin–orbit shift"], "caution": "Some of these results are doubtful; see the notes after them.", "electron_barrier_eV": 0.71, "hole_barrier_eV": 1.58, "hse06_band_gap_eV": 2.29, "interface_energy_J_per_m2": 1.76, "interface_energy_with_no_reservoir_J_per_m2": 2.24, "values_are": "means over the cells", "cells_without_a_result": 0, "barrier_standard_error_eV": 0.14, "barrier_standard_error_is": "from the 0.14 eV by which such a contact's cells usually scatter", "chemical_potentials_against_the_elements_eV": {"Zn": -0.85, "Se": -0.85, "V": -0.7, "Si": -0.35}, "cells": [{"contact_face": "(0001)", "contact_strains_percent": [6.1, 2.1], "area_angstrom2": 96.3, "formula": "Se54Si80V41Zn48", "electron_barrier_eV": 0.71, "hole_barrier_eV": 1.58, "interface_energy_J_per_m2": 1.76, "rough_electron_barriers_at_the_semiconductors_upper_and_lower_faces_from_the_field_in_its_middle_eV": [0.79, 0.63], "k_mesh": [4, 2, 1], "largest_force_eV_per_angstrom": 0.077, "relaxation_settled": true, "thickest_mixed_layer_angstrom": 0.2, "contact_atoms": 121, "contact_atoms_over_3.6_angstrom_from_the_semiconductors": 90, "structure_from_the_learned_potential": {"lattice_angstrom": [[-8.015, 0.0, 0.0], [-4.007, -12.022, 0.0], [-4.173, -4.367, 41.626]], "species": ["Si", "Si", "Si", "Si", "V", "Si", "Si", "Si", "Si", "V", "V", "V", "V", "Si", "Si", "V", "V", "Si", "Si", "V", "Si", "Si", "V", "Si", "Si", "Si", "Si", "Si", "Si", "V", "Se", "Se", "Se", "Se", "Se", "Se", "Zn", "Zn", "Zn", "Zn", "Zn", "Zn", "Se", "Se", "Se", "Se", "Se", "Se", "Zn", "Zn", "Zn", "Zn", "Zn", "Zn", "Se", "Se", "Se", "Se", "Se", "Se", "Zn", "Zn", "Zn", "Zn", "Zn", "Zn", "Se", "Se", "Se", "Se", "Se", "Se", "Zn", "Zn", "Zn", "Zn", "Zn", "Zn", "Se", "Se", "Se", "Se", "Se", "Se", "Zn", "Zn", "Zn", "Zn", "Zn", "Zn", "Se", "Se", "Se", "Se", "Se", "Se", "Zn", "Zn", "Zn", "Zn", "Zn", "Zn", "Se", "Se", "Se", "Se", "Se", "Se", "Zn", "Zn", "Zn", "Zn", "Zn", "Zn", "Se", "Se", "Se", "Se", "Se", "Se", "Zn", "Zn", "Zn", "Zn", "Zn", "Se", "Se", "Se", "Se", "Se", "Se", "V", "Zn", "Si", "Si", "Si", "Si", "Si", "V", "Si", "Si", "V", "Si", "V", "V", "V", "Si", "Si", "V", "Si", "Si", "Si", "V", "Si", "Si", "V", "Si", "Si", "Si", "Si", "Si", "V", "V", "Si", "Si", "Si", "Si", "Si", "Si", "Si", "Si", "Si", "Si", "V", "V", "V", "V", "V", "V", "V", "V", "V", "V", "Si", "Si", "Si", "Si", "Si", "Si", "Si", "Si", "Si", "Si", "Si", "Si", "Si", "Si", "Si", "Si", "Si", "Si", "Si", "Si", "V", "V", "V", "V", "V", "Si", "Si", "Si", "Si", "Si", "Si", "Si", "Si", "Si", "Si", "V", "V", "V", "V", "V"], "cartesian_positions_angstrom": [[-6.577, -9.61, -15.671], [-9.272, -9.629, -15.675], [-5.258, -2.403, -15.673], [-2.564, -2.382, -15.673], [-3.92, 0.003, -15.662], [-5.258, -7.228, -15.654], [-9.27, -4.816, -15.656], [-2.545, -7.192, -15.647], [-6.556, -4.786, -15.644], [-7.933, -7.212, -15.636], [-3.911, -4.8, -15.634], [-3.915, -9.608, -15.619], [-7.931, -2.408, -15.618], [-10.599, -11.996, -15.622], [-1.244, -0.019, -15.618], [-3.907, -7.195, -13.613], [-7.91, -4.826, -13.612], [-6.536, -7.236, -13.591], [-2.517, -4.779, -13.588], [-7.924, -9.646, -13.592], [-6.51, -2.44, -13.583], [-10.514, -9.584, -13.584], [-3.918, -2.364, -13.588], [-6.546, -12.012, -13.586], [-5.312, 0.004, -13.583], [-5.331, -9.583, -13.565], [-1.331, -2.416, -13.567], [-5.296, -4.793, -13.523], [-9.317, -7.216, -13.528], [-7.926, 0.0, -13.501], [-7.978, -1.805, -11.478], [-3.99, -10.225, -11.481], [-4.075, -6.011, -11.405], [-8.067, -6.001, -11.4], [-7.974, -9.989, -11.22], [-3.961, -2.068, -11.213], [-2.055, -5.954, -9.97], [-6.062, -6.062, -9.957], [-9.998, -10.025, -9.913], [-5.984, -1.996, -9.904], [-1.952, -1.96, -9.896], [-5.968, -10.062, -9.894], [-10.052, -7.987, -8.551], [-6.039, -4.032, -8.539], [-1.98, -3.99, -8.514], [-5.99, -8.033, -8.514], [-10.034, -12.02, -8.489], [-1.959, -0.001, -8.453], [-8.03, -8.03, -7.121], [-4.016, -3.991, -7.117], [-4.001, -7.992, -7.075], [-8.012, -12.021, -7.078], [-8.008, -4.031, -7.072], [-11.998, -12.021, -7.025], [-8.015, -6.039, -5.681], [-8.011, -2.024, -5.659], [-4.007, -5.985, -5.681], [-4.011, -2.005, -5.678], [-8.018, -10.015, -5.679], [-4.003, -9.997, -5.659], [-6.011, -10.018, -4.25], [-6.011, -6.011, -4.25], [-10.018, -10.018, -4.25], [-2.004, -6.011, -4.25], [-2.004, -2.004, -4.25], [-6.011, -2.004, -4.25], [-6.011, -8.014, -2.834], [-6.011, -4.007, -2.834], [-10.018, -8.014, -2.834], [-2.004, -4.007, -2.834], [-2.004, 0.0, -2.834], [-6.011, 0.0, -2.834], [0.0, 0.0, -1.417], [-4.007, -8.014, -1.417], [-4.007, 0.0, -1.417], [-8.014, -8.014, -1.417], [-8.014, -4.007, -1.417], [-4.007, -4.007, -1.417], [-4.007, -10.018, 0.0], [-4.007, -6.011, 0.0], [-8.014, -10.018, 0.0], [-8.014, -6.011, 0.0], [-8.014, -2.004, 0.0], [-4.007, -2.004, 0.0], [-6.011, -2.004, 1.417], [-10.018, -10.018, 1.417], [-2.004, -2.004, 1.417], [-6.011, -10.018, 1.417], [-6.011, -6.011, 1.417], [-2.004, -6.011, 1.417], [-6.011, 0.0, 2.834], [-10.018, -8.014, 2.834], [-2.004, 0.0, 2.834], [-6.011, -8.014, 2.834], [-6.011, -4.007, 2.834], [-2.004, -4.007, 2.834], [-4.007, -4.007, 4.25], [-4.007, 0.0, 4.25], [-8.014, -4.007, 4.25], [0.0, 0.0, 4.25], [-4.007, -8.014, 4.25], [-8.014, -8.014, 4.25], [-3.998, -2.004, 5.676], [-8.024, -10.024, 5.658], [-8.011, -2.002, 5.684], [-3.998, -10.006, 5.676], [-4.007, -6.015, 5.685], [-8.036, -6.013, 5.666], [-6.015, -9.975, 7.061], [-6.029, -6.068, 7.07], [-5.997, -2.029, 7.078], [-2.003, -1.972, 7.088], [-10.008, -9.977, 7.096], [-10.018, -6.055, 7.111], [-9.978, -12.018, 8.468], [-2.01, -4.002, 8.484], [-6.269, -8.028, 8.499], [-6.013, -4.042, 8.51], [-5.994, -11.98, 8.522], [-9.896, -8.022, 8.613], [-4.111, -8.088, 9.355], [-11.96, -11.983, 9.834], [-8.032, -4.025, 9.853], [-3.992, -4.019, 9.916], [-8.01, -11.873, 9.935], [-3.921, -6.31, 11.108], [-8.12, -9.593, 11.126], [-4.056, -1.944, 11.164], [-3.873, -9.998, 11.3], [-8.161, -5.971, 11.381], [-8.054, -1.997, 11.458], [-10.014, -7.977, 11.516], [-6.234, -7.917, 11.598], [-6.65, -1.934, 13.526], [-1.508, -1.96, 13.538], [-10.709, -9.229, 13.537], [-5.412, -4.28, 13.552], [-6.735, -11.614, 13.552], [-4.109, -6.697, 13.551], [-9.466, -6.705, 13.549], [-2.747, -4.335, 13.566], [-8.089, -9.282, 13.564], [-9.425, -11.595, 13.572], [-8.105, -4.384, 13.573], [-4.079, -1.962, 13.584], [-4.073, -11.534, 13.579], [-5.472, -9.317, 13.608], [-6.681, -6.515, 13.642], [-8.086, -1.95, 15.586], [-6.731, -4.359, 15.613], [-9.45, -4.323, 15.614], [-5.439, -11.564, 15.615], [-4.08, -9.144, 15.612], [-10.739, -11.606, 15.616], [-2.744, -6.787, 15.622], [-8.095, -6.782, 15.617], [-9.432, -9.147, 15.627], [-6.754, -9.17, 15.647], [-5.41, -6.762, 15.663], [-2.733, -1.97, 15.677], [-5.428, -1.933, 15.678], [-8.084, -11.585, 15.681], [-4.086, -4.348, 15.685], [-4.756, -10.368, 17.683], [-8.771, -7.964, 17.696], [-4.765, -5.56, 17.715], [-8.761, -3.151, 17.684], [-4.759, -0.752, 17.721], [-7.406, -10.369, 17.71], [-3.401, -7.968, 17.696], [-7.416, -5.56, 17.684], [-3.404, -3.156, 17.721], [-7.418, -0.756, 17.686], [-10.098, -10.371, 17.696], [-6.087, -7.968, 17.708], [-2.074, -5.563, 17.695], [-6.094, -3.168, 17.714], [-2.069, -0.743, 17.713], [-4.082, -11.572, 19.76], [-8.091, -9.168, 19.762], [-4.082, -6.767, 19.762], [-8.091, -4.362, 19.76], [-4.083, -1.956, 19.77], [-9.448, -11.591, 19.772], [-5.434, -9.198, 19.767], [-9.446, -6.791, 19.767], [-5.436, -4.384, 19.778], [-1.429, -1.986, 19.768], [-10.743, -9.141, 19.767], [-6.738, -6.734, 19.767], [-2.726, -4.341, 19.772], [-6.736, -1.923, 19.768], [-6.736, -11.547, 19.775], [-9.447, -9.144, 21.844], [-5.435, -6.74, 21.843], [-9.445, -4.339, 21.843], [-5.44, -1.932, 21.849], [-5.434, -11.548, 21.842], [-10.741, -11.603, 21.847], [-6.734, -9.199, 21.844], [-2.727, -6.797, 21.85], [-6.735, -4.388, 21.845], [-2.728, -1.988, 21.848], [-8.091, -11.575, 21.855], [-4.082, -9.17, 21.852], [-8.091, -6.766, 21.851], [-4.082, -4.362, 21.859], [-8.09, -1.958, 21.852], [-4.758, -10.377, 23.913], [-8.763, -7.976, 23.913], [-4.764, -5.569, 23.925], [-8.767, -3.165, 23.905], [-4.756, -0.761, 23.918], [-7.41, -10.371, 23.919], [-3.406, -7.968, 23.924], [-7.414, -5.561, 23.906], [-3.403, -3.158, 23.927], [-7.416, -0.751, 23.916], [-10.093, -10.374, 23.912], [-6.083, -7.972, 23.902], [-2.088, -5.56, 23.912], [-6.08, -3.168, 23.912], [-2.082, -0.753, 23.903]]}, "structure_relaxed_in_r2scan": {"lattice_angstrom": [[-8.015, 0.0, 0.0], [-4.007, -12.022, 0.0], [-4.149, -4.362, 41.652]], "species": ["Si", "Si", "Si", "Si", "V", "Si", "Si", "Si", "Si", "V", "V", "V", "V", "Si", "Si", "V", "V", "Si", "Si", "V", "Si", "Si", "V", "Si", "Si", "Si", "Si", "Si", "Si", "V", "Se", "Se", "Se", "Se", "Se", "Se", "Zn", "Zn", "Zn", "Zn", "Zn", "Zn", "Se", "Se", "Se", "Se", "Se", "Se", "Zn", "Zn", "Zn", "Zn", "Zn", "Zn", "Se", "Se", "Se", "Se", "Se", "Se", "Zn", "Zn", "Zn", "Zn", "Zn", "Zn", "Se", "Se", "Se", "Se", "Se", "Se", "Zn", "Zn", "Zn", "Zn", "Zn", "Zn", "Se", "Se", "Se", "Se", "Se", "Se", "Zn", "Zn", "Zn", "Zn", "Zn", "Zn", "Se", "Se", "Se", "Se", "Se", "Se", "Zn", "Zn", "Zn", "Zn", "Zn", "Zn", "Se", "Se", "Se", "Se", "Se", "Se", "Zn", "Zn", "Zn", "Zn", "Zn", "Zn", "Se", "Se", "Se", "Se", "Se", "Se", "Zn", "Zn", "Zn", "Zn", "Zn", "Se", "Se", "Se", "Se", "Se", "Se", "V", "Zn", "Si", "Si", "Si", "Si", "Si", "V", "Si", "Si", "V", "Si", "V", "V", "V", "Si", "Si", "V", "Si", "Si", "Si", "V", "Si", "Si", "V", "Si", "Si", "Si", "Si", "Si", "V", "V", "Si", "Si", "Si", "Si", "Si", "Si", "Si", "Si", "Si", "Si", "V", "V", "V", "V", "V", "V", "V", "V", "V", "V", "Si", "Si", "Si", "Si", "Si", "Si", "Si", "Si", "Si", "Si", "Si", "Si", "Si", "Si", "Si", "Si", "Si", "Si", "Si", "Si", "V", "V", "V", "V", "V", "Si", "Si", "Si", "Si", "Si", "Si", "Si", "Si", "Si", "Si", "V", "V", "V", "V", "V"], "cartesian_positions_angstrom": [[-6.594, -9.584, -15.659], [-9.29, -9.643, -15.66], [-5.292, -2.438, -15.663], [-2.598, -2.381, -15.661], [-3.943, -0.002, -15.57], [-5.272, -7.236, -15.654], [-9.288, -4.841, -15.654], [-2.585, -7.176, -15.648], [-6.604, -4.783, -15.648], [-7.95, -7.194, -15.597], [-3.941, -4.823, -15.598], [-3.93, -9.584, -15.6], [-7.959, -2.435, -15.604], [-10.636, -11.984, -15.63], [-1.253, -0.042, -15.63], [-3.942, -7.187, -13.597], [-7.936, -4.826, -13.591], [-6.511, -7.191, -13.585], [-2.492, -4.752, -13.575], [-7.941, -9.645, -13.602], [-6.524, -2.429, -13.579], [-10.517, -9.607, -13.575], [-3.951, -2.368, -13.605], [-6.464, -11.966, -13.572], [-5.432, -0.048, -13.566], [-5.366, -9.589, -13.562], [-1.374, -2.395, -13.564], [-5.368, -4.819, -13.546], [-9.389, -7.252, -13.537], [-7.949, 0.0, -13.481], [-7.985, -1.868, -11.468], [-3.972, -10.159, -11.47], [-4.008, -5.969, -11.38], [-8.023, -6.048, -11.378], [-7.974, -10.078, -11.225], [-3.971, -1.94, -11.225], [-2.006, -5.983, -9.963], [-6.013, -6.035, -9.969], [-9.975, -10.019, -9.901], [-5.968, -1.984, -9.899], [-1.976, -1.982, -9.898], [-5.98, -10.056, -9.895], [-10.036, -7.993, -8.529], [-6.028, -4.022, -8.535], [-1.972, -4.004, -8.514], [-5.978, -8.02, -8.522], [-10.042, -12.014, -8.474], [-1.945, -0.006, -8.456], [-8.011, -8.023, -7.123], [-4.007, -3.998, -7.122], [-3.998, -7.996, -7.078], [-8.005, -12.021, -7.092], [-8.002, -4.024, -7.078], [-12.0, -12.021, -7.02], [-8.011, -6.031, -5.676], [-8.01, -2.023, -5.654], [-4.006, -5.99, -5.676], [-4.007, -2.007, -5.679], [-8.013, -10.014, -5.679], [-4.004, -9.997, -5.654], [-6.011, -10.018, -4.25], [-6.011, -6.011, -4.25], [-10.018, -10.018, -4.25], [-2.004, -6.011, -4.25], [-2.004, -2.004, -4.25], [-6.011, -2.004, -4.25], [-6.011, -8.014, -2.834], [-6.011, -4.007, -2.834], [-10.018, -8.014, -2.834], [-2.004, -4.007, -2.834], [-2.004, 0.0, -2.834], [-6.011, 0.0, -2.834], [0.0, 0.0, -1.417], [-4.007, -8.014, -1.417], [-4.007, 0.0, -1.417], [-8.014, -8.014, -1.417], [-8.014, -4.007, -1.417], [-4.007, -4.007, -1.417], [-4.007, -10.018, 0.0], [-4.007, -6.011, 0.0], [-8.014, -10.018, 0.0], [-8.014, -6.011, 0.0], [-8.014, -2.004, 0.0], [-4.007, -2.004, 0.0], [-6.011, -2.004, 1.417], [-10.018, -10.018, 1.417], [-2.004, -2.004, 1.417], [-6.011, -10.018, 1.417], [-6.011, -6.011, 1.417], [-2.004, -6.011, 1.417], [-6.011, 0.0, 2.834], [-10.018, -8.014, 2.834], [-2.004, 0.0, 2.834], [-6.011, -8.014, 2.834], [-6.011, -4.007, 2.834], [-2.004, -4.007, 2.834], [-4.007, -4.007, 4.25], [-4.007, 0.0, 4.25], [-8.014, -4.007, 4.25], [0.0, 0.0, 4.25], [-4.007, -8.014, 4.25], [-8.014, -8.014, 4.25], [-4.0, -2.005, 5.68], [-8.025, -10.03, 5.643], [-8.011, -2.001, 5.677], [-3.997, -10.012, 5.656], [-4.012, -6.007, 5.673], [-8.041, -6.008, 5.648], [-6.012, -9.973, 7.044], [-6.039, -6.07, 7.06], [-6.006, -2.033, 7.092], [-1.997, -1.968, 7.099], [-10.014, -9.978, 7.083], [-10.024, -6.057, 7.101], [-9.988, -12.013, 8.465], [-2.006, -4.004, 8.48], [-6.273, -8.031, 8.458], [-6.037, -4.048, 8.512], [-5.976, -11.968, 8.515], [-9.882, -8.026, 8.554], [-4.1, -8.053, 9.27], [-11.957, -11.974, 9.859], [-8.048, -4.035, 9.886], [-4.002, -4.024, 9.904], [-8.004, -11.851, 9.921], [-3.964, -6.319, 11.047], [-8.104, -9.566, 11.064], [-4.054, -1.935, 11.121], [-3.857, -9.96, 11.288], [-8.166, -6.013, 11.374], [-8.067, -1.982, 11.51], [-10.024, -7.998, 11.54], [-6.188, -7.927, 11.716], [-6.641, -1.969, 13.579], [-1.514, -1.937, 13.587], [-10.705, -9.268, 13.526], [-5.324, -4.215, 13.538], [-6.795, -11.686, 13.544], [-4.037, -6.621, 13.531], [-9.46, -6.665, 13.531], [-2.758, -4.335, 13.567], [-8.155, -9.387, 13.522], [-9.41, -11.626, 13.569], [-8.096, -4.32, 13.554], [-4.071, -1.961, 13.56], [-4.076, -11.601, 13.563], [-5.548, -9.5, 13.607], [-6.59, -6.321, 13.652], [-8.083, -1.956, 15.596], [-6.715, -4.372, 15.608], [-9.438, -4.299, 15.614], [-5.448, -11.556, 15.61], [-4.092, -9.161, 15.582], [-10.747, -11.64, 15.612], [-2.725, -6.801, 15.612], [-8.076, -6.771, 15.583], [-9.444, -9.144, 15.612], [-6.795, -9.174, 15.625], [-5.366, -6.78, 15.645], [-2.744, -1.995, 15.699], [-5.406, -1.912, 15.696], [-8.092, -11.602, 15.69], [-4.069, -4.329, 15.697], [-4.764, -10.372, 17.681], [-8.778, -7.968, 17.687], [-4.778, -5.565, 17.711], [-8.763, -3.162, 17.699], [-4.768, -0.754, 17.744], [-7.386, -10.37, 17.708], [-3.388, -7.973, 17.689], [-7.408, -5.565, 17.681], [-3.387, -3.158, 17.744], [-7.408, -0.752, 17.699], [-10.092, -10.376, 17.691], [-6.086, -7.972, 17.69], [-2.076, -5.565, 17.692], [-6.085, -3.17, 17.72], [-2.071, -0.743, 17.724], [-4.082, -11.571, 19.777], [-8.09, -9.171, 19.775], [-4.078, -6.767, 19.775], [-8.085, -4.366, 19.778], [-4.08, -1.958, 19.795], [-9.456, -11.601, 19.785], [-5.442, -9.212, 19.768], [-9.449, -6.813, 19.77], [-5.443, -4.405, 19.786], [-1.432, -2.007, 19.781], [-10.734, -9.128, 19.769], [-6.726, -6.724, 19.767], [-2.713, -4.338, 19.786], [-6.727, -1.91, 19.78], [-6.728, -11.53, 19.785], [-9.454, -9.128, 21.867], [-5.446, -6.726, 21.865], [-9.448, -4.322, 21.874], [-5.45, -1.917, 21.878], [-5.443, -11.535, 21.868], [-10.734, -11.619, 21.872], [-6.723, -9.208, 21.863], [-2.714, -6.808, 21.871], [-6.724, -4.406, 21.873], [-2.712, -2.002, 21.876], [-8.09, -11.574, 21.875], [-4.079, -9.171, 21.868], [-8.088, -6.767, 21.87], [-4.079, -4.365, 21.877], [-8.088, -1.957, 21.879], [-4.763, -10.383, 23.941], [-8.774, -7.983, 23.947], [-4.769, -5.577, 23.949], [-8.77, -3.178, 23.952], [-4.764, -0.764, 23.948], [-7.402, -10.36, 23.943], [-3.396, -7.963, 23.946], [-7.408, -5.549, 23.949], [-3.396, -3.151, 23.953], [-7.403, -0.741, 23.954], [-10.09, -10.37, 23.939], [-6.082, -7.967, 23.936], [-2.084, -5.557, 23.945], [-6.08, -3.166, 23.948], [-2.078, -0.755, 23.939]]}}], "notes_on_the_results": {"notes": ["in cell 1 the two interfaces together are rich in the semiconductor's anions, as the search could choose among a face's endings and add atoms; a real contact with fewer to draw on could have another barrier", "the search could add or remove atoms at the chemical potentials given, as if from a reservoir, and the interface energy includes what that gained; had the two crystals been their only source, with pure elements left over, the same cells would give 2.24 J/m², or less if those elements reacted in turn", "the calculated gap is 0.2 to 0.4 eV narrower than the measured one"]}, "run_times": ["structure search with the learned potential PET-MAD (223 atoms): 1,249 s on 16 vCPUs (AMD EPYC).", "r²SCAN relaxation in our DFT code (223 atoms): 263 s on 60 vCPUs (Intel Xeon).", "r²SCAN single point in our DFT code (223 atoms): 410 s on 60 vCPUs (Intel Xeon)."]}